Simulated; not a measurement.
{"formula": "Cu6MgOF11", "space_group": "P1", "property": "Bader charges", "method": {"name": "r²SCAN+U (U = 3 eV on Cu), with Bader's analysis of the density", "program": "our DFT code", "known_error": "In our tests on over 100 crystals, our DFT code's and VASP's mean charges of an element differed by 0.01 e in the median, and by about 0.3 e at most, in perchlorates, where our DFT code's match a calculation with all the electrons."}, "notes": ["Sites are numbered by element in the order of the structure's list, and are given only where an element's atoms differ by 0.05 e or more.", "A Bader charge is not an oxidation state: in a salt it's usually smaller, and in an alloy it also counts how the atoms share the space.", "Our own script averages the atoms' charges, and gives any maximum of the density on a bond between two like atoms of a non-metal or metalloid to those atoms.", "The remaining notes are on the crystal's structure and ground state.", "In our tests on five chlorides and bromides, the gap in r²SCAN with a U was up to 1.5 eV too narrow. We have tested no fluoride, whose gap may be several eV too narrow.", "r²SCAN+U can choose the wrong magnetic order, or give one to a crystal that really has none."], "caution": "The crystal's structure or ground state is in some doubt; see the notes after the results.", "structure": {"cell": {"a": 5.157, "b": 5.531, "c": 7.845, "alpha": 93.03, "beta": 85.19, "gamma": 79.3}, "sites": [["Cu", "1a", 0, 0, 0], ["Cu", "1a", 0.0492, 0.3976, 0.697], ["Cu", "1a", 0.0103, 0.6328, 0.2097], ["Cu", "1a", 0.3436, 0.0389, 0.2794], ["Cu", "1a", 0.5137, 0.517, 0.0079], ["Cu", "1a", 0.5897, 0.977, 0.7013], ["Mg", "1a", 0.5662, 0.5072, 0.5082], ["O", "1a", 0.273, 0.8012, 0.1104], ["F", "1a", 0.2064, 0.1011, 0.8065], ["F", "1a", 0.3165, 0.3039, 0.4473], ["F", "1a", 0.2518, 0.3202, 0.1275], ["F", "1a", 0.3514, 0.5442, 0.745], ["F", "1a", 0.3611, 0.8203, 0.4575], ["F", "1a", 0.8274, 0.6456, 0.9341], ["F", "1a", 0.8065, 0.2272, 0.5911], ["F", "1a", 0.7369, 0.467, 0.2714], ["F", "1a", 0.7862, 0.9575, 0.2208], ["F", "1a", 0.6986, 0.1968, 0.925], ["F", "1a", 0.849, 0.6746, 0.5876]], "relaxed_in": "r²SCAN+U (U = 3 eV on Cu)", "starting_structure": "a calculated one from the Materials Project"}, "values": {"mean_charges_e": {"Cu": 1.29, "Mg": 1.79, "O": -1.13, "F": -0.77}, "charges_of_unlike_sites_e": {"Cu1": 1.35, "Cu2": 1.41, "Cu3": 1.34, "Cu4": 1.39, "Cu5": 1.38, "Cu6": 0.89, "F1": -0.72, "F2": -0.8, "F3": -0.73, "F4": -0.8, "F5": -0.79, "F6": -0.77, "F7": -0.78, "F8": -0.79, "F9": -0.72, "F10": -0.73, "F11": -0.78}, "mean_basin_volumes_Å3": {"Cu": 10.3, "Mg": 4.4, "O": 11.7, "F": 12.8}}, "ground_state": {"method": "r²SCAN+U", "program": "our DFT code", "energy_above_hull_meV_per_atom": 81, "magnetic_order": "antiferromagnetic"}, "notes_on_the_results": {"notes": ["The remaining notes are on the crystal's structure and ground state.", "The crystal's relaxation moved far from the starting structure."]}, "run_times": {"this_property": ["Our DFT code, r²SCAN+U single point with Bader charges (38 atoms, 96 k-points, spin-polarised): 3.8 min on 16 vCPUs (AMD EPYC)."]}}